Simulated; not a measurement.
{"formula": "ZnSnAs2", "space_group": "I-42d", "property": "sound speeds, the Debye temperature, and rough estimates of the thermal conductivity", "method": {"name": "Christoffel's equation for sound, starting from the crystal as relaxed in BLYP", "program": "dft", "run_in": "BLYP", "by_quantity": ["Debye temperature, longitudinal speed of sound, transverse speed of sound: BLYP, from the elastic constants"], "in_general": "The elastic constants, from strained cells in the ground state's own method, give the speeds and the Debye temperature. Cahill's model gives the conductivity of a glass, and Slack's formula a rough one for the crystal, with no scattering calculated and the anharmonicity guessed from Poisson's ratio. In our test on 51 measured crystals, with r²SCAN's elastic constants, Slack's was typically off by a factor of 2.6, either way. The ground state's own program gives the stresses. Our own scripts fit the elastic constants to them, and apply the published formulas."}, "structure": {"cell": {"a": 6.065, "c": 12.17}, "sites": [["Zn", "4a", 0, 0, 0], ["Sn", "4b", 0, 0, 0.5], ["As", "8d", 0.2276, 0.25, 0.125]], "relaxed_in": "BLYP", "starting_structure": "a measured one from the Crystallography Open Database"}, "values": {"longitudinal_sound_speed_of_a_polycrystal_in_km/s": 4.06, "shear_sound_speed_of_a_polycrystal_in_km/s": 2.4, "Debye_mean_of_the_sound_speeds_in_km/s": 2.63, "highest_sound_speed_in_any_direction_in_km/s": 4.31, "lowest_sound_speed_in_any_direction_in_km/s": 1.98, "acoustic_impedance_of_a_polycrystal_in_MRayl": 20.1, "Debye_temperature_from_the_elastic_constants_in_K": 258, "least_lattice_thermal_conductivity_at_300_K_by_Cahill's_model_in_W/(m_K)": 0.51, "lattice_thermal_conductivity_at_300_K_by_Slack's_formula_in_W/(m_K)": null}, "notes_on_the_results": {"notes": ["Sound, from the elastic constants by the DFT code's BLYP: in a polycrystal 4.06 km/s lengthwise and 2.40 in shear, from a bulk modulus of 43.6 GPa, a shear modulus of 28.4 GPa and a density of 4.95 g/cm³. Its acoustic impedance is 20.1 MRayl.", "The three waves' speeds in km/s are 3.74, 2.71 and 2.71 along a; 3.78, 2.71 and 2.71 along c. Over all directions they range from 1.98 to 4.31.", "Debye temperature: 258 K, from a mean speed of 2.63 km/s, which is over the single crystal's directions and weights the slowest waves most.", "Cahill's model gives 0.51 W/(m K) at 300 K for the conductivity that its lattice would have as a glass, which is roughly the least that it could have.", "In BLYP it is a metal, whose electrons carry and scatter heat, so Slack's estimate is left out."]}, "run_times": {"this_calculation": ["BLYP relaxation in a fixed cell for the elastic constants, 4 runs (8 atoms, 11×11×11 k-mesh, 6 steps): 64 s to 2.5 min each on 16 vCPUs, summing to 7.5 min."]}}